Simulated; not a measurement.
{"formula": "HgS", "space_group": "Fddd", "property": "relaxed structure and formation energy", "method": {"name": "r²SCAN+rVV10", "program": "dft", "known_error": "On crystals of molecules or chains in our tests, it missed measured formation enthalpies by 0.07 eV per atom and volumes by 3% on average. Its competing phases and elements may have used any of our builds. Put on one zero, their energies agreed within 0.13 meV per atom in nine of ten, but about one magnetic run in fifty ended in another state."}, "notes": ["A learned potential took the relaxation's first steps, and DFT finished it. No distortion of lower symmetry was looked for, except any that an order of spins or orbitals brings, so the crystal may be unstable against one.", "The values with spin–orbit coupling rest on a further run, with no atom moved. All the others leave it out.", "The hull is built from a list of measured and predicted phases of these elements, in the same method. Most of those were relaxed by a learned potential and then loosely by DFT, which in a few left the potential's cell as it was.", "Without spin–orbit coupling, a narrow gap in r²SCAN+rVV10 of a compound of Sb, Te, Hg or Tl can be too wide as well as too narrow."], "caution": "Some of these results are doubtful; see the notes after them.", "values": {"formation_energy_eV_per_atom": -0.035, "energy_above_hull_meV_per_atom": 206, "cohesive_energy_eV_per_atom": 1.94, "band_gap_eV": 0.66, "gap_is_direct": true, "least_direct_gap_eV": 0.66, "density_g_per_cm3": 5.71, "volume_Å3_per_atom": 33.84, "magnetic_order": "none", "formation_energy_with_spin_orbit_eV_per_atom": -0.045, "band_gap_with_spin_orbit_eV": 0.66, "least_direct_gap_with_spin_orbit_eV": 0.66, "dimensions_of_bonding": 1, "is_polar": false, "nearest_neighbours_Å": {"Hg–S": 2.38}, "neighbours": {"Hg": "4 S (2 at 2.38 and 2 at 2.97 Å, the nearest two 158° apart) [HgS₄, with angles of 75, 80, 118 and 158°]", "S": "4 Hg (2 at 2.38 and 2 at 2.97 Å, the nearest two 115° apart)"}, "lowest_mixture_of_other_formulas": [{"formula": "Hg3S2", "space_group": "Fdd2", "share_of_atoms": 0.833, "formation_energy_eV_per_atom": -0.1, "structure_is_from": "Alexandria"}, {"formula": "S", "share_of_atoms": 0.167}], "energy_above_that_mixture_meV_per_atom": 48}, "measured": ["Measured on HgS (P3121): band gap 2.1 eV (red form).", "Measured on HgS (α (cinnabar, hexagonal), P3121): band gap 2.0 eV.", "Measured on HgS (hexagonal, P3121): band gap 2.0 eV (300 K).", "Measured on HgS (trigonal): band gap 2.0 eV (approximate value).", "Measured on HgS (cinnabar (alpha), P3121): band gap 2.1 eV (direct).", "Measured on HgS (phase not stated): cohesive energy 398.3 kJ/mol (enthalpy of atomisation at 298.15 K).", "Measured on HgS (phase not stated): cohesive energy 398.3 kJ/mol, or 2.064 eV per atom (enthalpy of atomisation at 298 K).", "Measured on HgS (phase not stated): cohesive energy 2.04 eV per atom (298 K).", "Measured on HgS (phase not stated): density 8.1 g/cm³ (given as specific gravity).", "Measured on HgS (phase not stated): density 8.09 g/cm³.", "Measured on HgS (cinnabar, P3121): density 8.19 g/cm³.", "Measured on HgS (cinnabar (red), P3121): formation enthalpy -13.9 kcal/mol.", "Measured on HgS (cinnabar, P3121): formation enthalpy -13.9 kcal/mol, or -0.301 eV/atom (298 K).", "Measured on HgS (phase not stated): formation enthalpy -13.9 kcal/mol (298 K).", "Measured on HgS (F-43m): volume 25.05 Å³/atom (diffraction)."], "structure": {"origin_choice": 2, "cell": {"a": 7.833, "b": 11.19, "c": 12.353}, "sites": [["Hg", "16f", 0.125, 0.3351, 0.125], ["S", "16g", 0.125, 0.125, 0.2716]], "relaxed_in": "r²SCAN+rVV10", "before_relaxation": {"source": "a calculated one from the Alexandria database", "space_group": "Fddd", "origin_choice": 2, "cell": {"a": 7.694, "b": 11.776, "c": 12.76}, "sites": [["Hg", "16f", 0.125, 0.3352, 0.125], ["S", "16g", 0.125, 0.125, 0.2674]]}}, "notes_on_the_results": {"notes": ["With a gap as narrow as this crystal's, r²SCAN+rVV10 can put the wrong valley lowest, as it does in Ge.", "Through its 4 S, Hg shares edges with 3 Hg, and corners with 6 Hg (Hg–S–Hg 115 to 118°).", "The strongest bonds, judged by their lengths, form chains, and the shortest contact between those is Hg–S at 2.97 Å.", "The formation energy is relative to solid Hg and orthorhombic S₈.", "The crystal lies 206 meV per atom above another structure of this formula, a measured one (COD 9012082) in space group P3_221. That structure has a formation energy of −0.242 eV per atom and 23.9 Å³ per atom, and is listed with 6 atoms in its primitive cell. On its own mesh of k-points, that structure's gap is 1.7 eV in r²SCAN+rVV10.", "No moments survive from a start with parallel spins.", "The band gap is direct, at Γ."]}, "run_times": {"relaxation_and_ground_state": ["The learned potential PET-MAD, first guess at the structure, which DFT may not use (8 atoms): 11 s on 4 vCPUs (AMD EPYC).", "r²SCAN+rVV10 single point, 3 runs (8 atoms): from 5 s (45 k-points) to 12 s (6×6×6 k-mesh) on 4 vCPUs (AMD EPYC), summing to 29 s.", "r²SCAN+rVV10 relaxation (8 atoms, 32 k-points, 8 steps): 18 s on 4 vCPUs (AMD EPYC).", "r²SCAN+rVV10 relaxation, 2 runs (8 atoms, 7 steps): 9 s (72 k-points) and 13 s (189 k-points) on 16 vCPUs (AMD EPYC).", "r²SCAN+rVV10 single point with band energies (8 atoms, 105 k-points, bands at 95 k-points): 8 s on 16 vCPUs (AMD EPYC).", "r²SCAN+rVV10 single point with band energies (8 atoms, 105 k-points, bands at 5 k-points): 7 s on 4 vCPUs (AMD EPYC).", "r²SCAN+rVV10+SOC single point with band energies (8 atoms, 45 k-points, bands at 10 k-points): 7 s on 16 vCPUs (AMD EPYC).", "Together these used 14 vCPU-minutes."]}}